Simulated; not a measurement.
{"formula": "ZnInGaO4", "crystal": "ordered InGaZnO4", "space_group": "R3m", "property": "how much a point defect lowers the lattice thermal conductivity", "of": {"defect": "V on In's site", "site": "3a (0, 0, 0.2153)", "charge": 2, "unpaired_electrons": 0, "guest's_distance_from_that_site_in_r²SCAN_Å": 0.25, "masses_amu": {"V": 50.9, "In": 114.8}, "1e20_per_cm3_as_percent_of_the_atoms": 0.12}, "series": ["Defects on In's site in ordered InGaZnO4, at a charge of +2, as scatterers of heat", "V on In's site in ordered InGaZnO4, at each charge, as a scatterer of heat", "V on In's site in different crystals, at a charge of +2, as a scatterer of heat"], "method": {"programs": "VASP 6.6.1 for the forces, phono3py 4.13 for three-phonon scattering and the Boltzmann equation, FourPhonon 1.3 for four-phonon scattering, and our own scripts for the sum over the three lowest branches, isotope scattering (by Tamura's formula), relaxations, force constants and T-matrix", "steps": ["The defect's spin and starting structure were taken from a separate search of ours in VASP, among several structures. By that search's energies in r²SCAN, set against HSE06's band edges, this is its stable charge for Fermi levels from 0 to 1.4 eV above the valence-band top, in a gap of 3.03 eV.", "It was relaxed in r²SCAN in supercells of 63 and 175 sites, and from r²SCAN's structure in HSE06 and in PBEsol in 63, each at that method's own lattice constants, in a uniform background charge. Its distances and stretching constants are given for the large supercell in r²SCAN, and for the small one in the other two.", "In each of those, force constants were calculated for the guest and its first neighbours, and for any far-moved or spin-bearing atoms and their neighbours, by moves of ±0.02 Å, with symmetry used for equivalent atoms. In r²SCAN's small supercell that was done for the nearest 14 atoms, out to about the second neighbours, and every method takes the outer ones' part from there. HSE06 and PBEsol take the change from the small supercell to the large one from r²SCAN. Further out, to about 9 Å, the change in the force constants comes from the defect's strain and the pure crystal's third-order constants.", "Each phonon's rate of scattering is the T-matrix's, which holds to all orders for one defect in an endless crystal (after Mingo and others, 2010). It's averaged over the defect's orientations, multiplied by the concentration, and added to the phonon's other rates. A rate that is given for a frequency is a weighted mean over the phonons within about 12% of it, each scaled to it as the fourth power (or within about 20% and as the square, for the pure crystal's). So near a sharp resonance it can be far from the rate at that very frequency. Mass and bonds interfere, so their separate parts don't add up to the whole. A resonance here is a frequency at which one scattering channel's phase shift rises through an odd multiple of π/2, where that channel scatters as strongly as it can. It may be sharp or very broad, and is counted only if the shift goes on by at least 0.1π before it falls back. The shifts are found with the crystal's spectrum smoothed over about 0.2% of its highest frequency, so a resonance that needs a sharper feature of that spectrum, such as a flat band's edge, isn't counted. In 200 tests on coarser grids of frequencies and wavevectors, 96% gave the same result within 3%. In the others the lowest resonance moved by up to 60%, or was found on only one grid.", "The pure crystal was relaxed in each method, at 0 K and with no thermal expansion. HSE06's was relaxed in r²SCAN with the hybrid's change in the forces and stress added, as found in a supercell of 63 atoms.", "Its harmonic force constants come from moving each atom by ±0.02 Å, in r²SCAN in a supercell of 224 atoms. HSE06's and PBEsol's are those, plus the method's own difference from r²SCAN in 63 atoms. Each supercell has one k-point, away from Γ, and a cutoff of 420 eV. The dipoles' long-range part has VASP's Born charges in PBEsol, and the electronic permittivity in r²SCAN from our DFT code. It's multiplied by 1.07 in HSE06 and 0.89 in PBEsol, as fitted to their distant force constants.", "Its third- and fourth-order constants were fitted to the forces in small, randomly shaken supercells, in r²SCAN and in PBEsol. HSE06 has no fit of its own. It takes r²SCAN's, with the third order multiplied by 0.97, the ratio of the two methods' cubic forces in one shaken supercell.", "The conductivity is the lattice's alone, with three-phonon, four-phonon and natural isotope scattering, and is a mean over directions unless one is named. Relaxation times were summed over a mesh of 4,761 wavevectors, except in the three lowest branches, which our own script summed over 6,000 distinct ones that crowd towards Γ. There the three- and four-phonon rates are interpolated, with the three-phonon ones near Γ calculated on meshes two and four times as fine. For longer waves than were calculated, both are taken to fall as the square of the frequency. What the full solution of the Boltzmann equation adds to the relaxation times' result was taken from a mesh of 729 wavevectors, and the tunnelling between branches was added."], "known_error": "This method missed our pass mark against measurements at 300 K. For 11 impurities that give few free carriers, r²SCAN's added thermal resistivity is typically off by a factor of 1.6, either way, where the mark was 1.5. The worst three are off by 2.5 to 3, and the conductivity itself typically by 22%. Of 21 pairs of their samples that differ clearly, 15 are in the right order. A twelfth impurity gave no result. No oxide is in that check. It's much worse for dopants that give free carriers. For five in Si, 3C-SiC and GaN, the measured added resistivity is typically four times r²SCAN's, and can be far more, probably because the carriers' own scattering is left out. So these values aren't those of a crystal with that many free carriers. The change in the force constants is cut off beyond the nearest atoms, in every method alike. Against r²SCAN's own forces for a frozen sound wave, on ten dopants, that put the bonds' part of the scattering off by about 10% in the middle of the acoustic band, and by a typical factor of 1.5 (2.7 at worst) at the lowest frequencies tested, either way. Against published calculations of 12 defects, r²SCAN's added resistivity is within 40% for nine. For three shallow dopants it's about two to four times smaller than theirs, which we haven't explained."}, "results": {"r²SCAN": {"mean_conductivity_at_300_K_without_free_carriers_W_per_m_K": {"pure": 24.6, "1e17 per cm³": 24.6, "1e18 per cm³": 24.5, "1e19 per cm³": 23.5, "1e20 per cm³": 18.6, "1e21 per cm³": 10.0}, "defects_per_cm3_that_lower_it_by": {"a tenth": 2.6e+19, "half": 5.3e+20}, "with_1e20_defects_per_cm3": {"fall_at_300_K_percent": 25, "added_thermal_resistivity_at_300_K_m_K_per_kW": 13, "conductivity_at_300_K_with_part_of_the_scattering_W_per_m_K": {"the change of mass alone": 23.5, "the change of the bonds alone": 18.2}, "other_conductivities_W_per_m_K": {"across c, at 300 K": {"pure": 27.8, "with_defects": 20.4}, "along c, at 300 K": {"pure": 18.2, "with_defects": 14.9}, "at 200 K": {"pure": 43.5, "with_defects": 29.1}, "at 400 K": {"pure": 17.2, "with_defects": 13.9}, "at 600 K": {"pure": 10.6, "with_defects": 9.16}, "with boundaries that limit free paths to 20 nm, at 300 K": {"pure": 5.76, "with_defects": 4.65}, "with boundaries that limit free paths to 100 nm, at 300 K": {"pure": 10.4, "with_defects": 7.52}, "with boundaries that limit free paths to 1000 nm, at 300 K": {"pure": 17.0, "with_defects": 11.9}}, "below_which_half_of_the_heat_is_carried_by_relaxation_times_at_300_K": {"frequency_THz": {"pure": 1.7}, "free_path_nm": {"pure": 180}}, "mean_scattering_rates_of_phonons_at_300_K_per_ns": {"0.5 THz": {"by_the_defects": 0.068, "by_their_mass_alone": 0.0048, "by_their_bonds_alone": 0.064}, "1 THz": {"by_the_defects": 1.0, "by_their_mass_alone": 0.074, "by_their_bonds_alone": 0.99, "in_the_pure_crystal": 8.0}, "1.5 THz": {"by_the_defects": 5.9, "by_their_mass_alone": 0.38, "by_their_bonds_alone": 6.6, "in_the_pure_crystal": 21}, "2 THz": {"by_the_defects": 13, "by_their_mass_alone": 0.84, "by_their_bonds_alone": 19, "in_the_pure_crystal": 37}, "3 THz": {"by_the_defects": 93, "by_their_mass_alone": 12, "by_their_bonds_alone": 97, "in_the_pure_crystal": 130}, "4 THz": {"by_the_defects": 90, "by_their_mass_alone": 15, "by_their_bonds_alone": 98, "in_the_pure_crystal": 170}}}, "the_guest's_neighbours": [{"to": "3 O", "distance_Å": 1.79, "stretching_constant_eV_per_Å2": 12.8}, {"to": "3 O", "distance_Å": 2.12, "stretching_constant_eV_per_Å2": -1.5}], "In's_neighbours_in_the_pure_crystal": [{"to": "6 O", "distance_Å": 2.19, "stretching_constant_eV_per_Å2": 4.3}], "principal_stiffnesses_against_moving_that_atom_alone_eV_per_Å2": {"V": [18.6, 27.6, 27.6], "In in the pure crystal": [10.3, 19.5, 19.5]}}, "HSE06": {"mean_conductivity_at_300_K_without_free_carriers_W_per_m_K": {"pure": 25.5, "1e17 per cm³": 25.5, "1e18 per cm³": 25.3, "1e19 per cm³": 24.1, "1e20 per cm³": 18.5, "1e21 per cm³": 9.61}, "defects_per_cm3_that_lower_it_by": {"a tenth": 2.1e+19, "half": 4.3e+20}, "with_1e20_defects_per_cm3": {"fall_at_300_K_percent": 28, "added_thermal_resistivity_at_300_K_m_K_per_kW": 15, "conductivity_at_300_K_with_part_of_the_scattering_W_per_m_K": {"the change of mass alone": 24.4, "the change of the bonds alone": 17.9}, "other_conductivities_W_per_m_K": {"across c, at 300 K": {"pure": 28.7, "with_defects": 20.2}, "along c, at 300 K": {"pure": 19.1, "with_defects": 15.1}, "at 200 K": {"pure": 44.8, "with_defects": 28.4}, "at 400 K": {"pure": 17.8, "with_defects": 13.8}, "at 600 K": {"pure": 11.0, "with_defects": 9.26}, "with boundaries that limit free paths to 20 nm, at 300 K": {"pure": 5.88, "with_defects": 4.61}, "with boundaries that limit free paths to 100 nm, at 300 K": {"pure": 10.7, "with_defects": 7.38}, "with boundaries that limit free paths to 1000 nm, at 300 K": {"pure": 17.4, "with_defects": 11.6}}, "below_which_half_of_the_heat_is_carried_by_relaxation_times_at_300_K": {"frequency_THz": {"pure": 1.7}, "free_path_nm": {"pure": 180}}, "mean_scattering_rates_of_phonons_at_300_K_per_ns": {"0.5 THz": {"by_the_defects": 0.085, "by_their_mass_alone": 0.0046, "by_their_bonds_alone": 0.081, "in_the_pure_crystal": 1.7}, "1 THz": {"by_the_defects": 1.3, "by_their_mass_alone": 0.07, "by_their_bonds_alone": 1.3, "in_the_pure_crystal": 8.2}, "1.5 THz": {"by_the_defects": 7.8, "by_their_mass_alone": 0.36, "by_their_bonds_alone": 9.2, "in_the_pure_crystal": 20}, "2 THz": {"by_the_defects": 16, "by_their_mass_alone": 0.85, "by_their_bonds_alone": 29, "in_the_pure_crystal": 35}, "3 THz": {"by_the_defects": 100, "by_their_mass_alone": 11, "by_their_bonds_alone": 100, "in_the_pure_crystal": 120}, "4 THz": {"by_the_defects": 110, "by_their_mass_alone": 15, "by_their_bonds_alone": 110, "in_the_pure_crystal": 170}}}, "lowest_resonance": {"frequency_THz": 2.5}, "the_guest's_neighbours": [{"to": "1 O", "distance_Å": 1.76, "stretching_constant_eV_per_Å2": 15.1}, {"to": "2 O", "distance_Å": 1.77, "stretching_constant_eV_per_Å2": 14.0}, {"to": "2 O", "distance_Å": 2.13, "stretching_constant_eV_per_Å2": -2.1}, {"to": "1 O"}], "In's_neighbours_in_the_pure_crystal": [{"to": "6 O", "distance_Å": 2.19, "stretching_constant_eV_per_Å2": 4.1}], "principal_stiffnesses_against_moving_that_atom_alone_eV_per_Å2": {"V": [22.1, 30.8, 31.0], "In in the pure crystal": [10.3, 19.5, 19.5]}}, "PBEsol": {"mean_conductivity_at_300_K_without_free_carriers_W_per_m_K": {"pure": 23.3, "1e17 per cm³": 23.3, "1e18 per cm³": 23.2, "1e19 per cm³": 22.2, "1e20 per cm³": 17.3, "1e21 per cm³": 9.25}, "defects_per_cm3_that_lower_it_by": {"a tenth": 2.3e+19, "half": 4.9e+20}, "with_1e20_defects_per_cm3": {"fall_at_300_K_percent": 26, "added_thermal_resistivity_at_300_K_m_K_per_kW": 15, "conductivity_at_300_K_with_part_of_the_scattering_W_per_m_K": {"the change of mass alone": 22.3, "the change of the bonds alone": 16.9}, "other_conductivities_W_per_m_K": {"across c, at 300 K": {"pure": 26.2, "with_defects": 18.9}, "along c, at 300 K": {"pure": 17.5, "with_defects": 14.1}, "at 200 K": {"pure": 41.0, "with_defects": 26.9}, "at 400 K": {"pure": 16.3, "with_defects": 12.9}, "at 600 K": {"pure": 10.2, "with_defects": 8.69}, "with boundaries that limit free paths to 20 nm, at 300 K": {"pure": 5.48, "with_defects": 4.36}, "with boundaries that limit free paths to 100 nm, at 300 K": {"pure": 9.81, "with_defects": 6.96}, "with boundaries that limit free paths to 1000 nm, at 300 K": {"pure": 16.0, "with_defects": 11.0}}, "below_which_half_of_the_heat_is_carried_by_relaxation_times_at_300_K": {"frequency_THz": {"pure": 1.6}, "free_path_nm": {"pure": 190}}, "mean_scattering_rates_of_phonons_at_300_K_per_ns": {"0.5 THz": {"by_the_defects": 0.082, "by_their_mass_alone": 0.0053, "by_their_bonds_alone": 0.078, "in_the_pure_crystal": 1.9}, "1 THz": {"by_the_defects": 1.3, "by_their_mass_alone": 0.081, "by_their_bonds_alone": 1.2, "in_the_pure_crystal": 8.4}, "1.5 THz": {"by_the_defects": 7.2, "by_their_mass_alone": 0.41, "by_their_bonds_alone": 8.2, "in_the_pure_crystal": 22}, "2 THz": {"by_the_defects": 23, "by_their_mass_alone": 0.92, "by_their_bonds_alone": 41, "in_the_pure_crystal": 40}, "3 THz": {"by_the_defects": 100, "by_their_mass_alone": 11, "by_their_bonds_alone": 98, "in_the_pure_crystal": 120}, "4 THz": {"by_the_defects": 96, "by_their_mass_alone": 18, "by_their_bonds_alone": 97, "in_the_pure_crystal": 190}}}, "lowest_resonance": {"frequency_THz": 2.3}, "the_guest's_neighbours": [{"to": "1 O", "distance_Å": 1.79, "stretching_constant_eV_per_Å2": 12.8}, {"to": "2 O", "stretching_constant_eV_per_Å2": 12.0}, {"to": "2 O", "distance_Å": 2.11, "stretching_constant_eV_per_Å2": -1.5}, {"to": "1 O"}], "In's_neighbours_in_the_pure_crystal": [{"to": "6 O", "distance_Å": 2.19, "stretching_constant_eV_per_Å2": 4.1}], "principal_stiffnesses_against_moving_that_atom_alone_eV_per_Å2": {"V": [18.0, 26.7, 26.8], "In in the pure crystal": [9.7, 18.4, 18.4]}}}, "structure": {"host": {"cell_in_Å": {"r²SCAN": {"a": 3.317, "c": 25.809}, "HSE06": {"a": 3.313, "c": 25.837}, "PBEsol": {"a": 3.317, "c": 25.791}}, "sites_in_r²SCAN": [["Zn", "3a", 0.0, 0.0, -0.0004], ["In", "3a", 0.0, 0.0, 0.2153], ["Ga", "3a", 0.0, 0.0, 0.4313], ["O", "3a", 0.0, 0.0, 0.0973], ["O", "3a", 0.0, 0.0, 0.3548], ["O", "3a", 0.0, 0.0, 0.507], ["O", "3a", 0.0, 0.0, 0.9232]], "starting_structure": "a calculated one from the Materials Project"}, "the_guest's_place_in_r²SCAN_as_fractions_of_the_cell": [0.0, 0.0, 0.225], "nearby_atoms_in_r²SCAN_in_Å_from_the_guest_with_x_along_a_and_y_in_the_plane_of_a_and_b": [["V", 0.0, 0.0, 0.0], ["O", 0.0, -1.6, 0.81], ["O", 1.39, 0.8, 0.81], ["O", -1.39, 0.8, 0.81], ["O", 0.0, 1.7, -1.26], ["O", -1.47, -0.85, -1.26], ["O", 1.47, -0.85, -1.26], ["In", 1.69, -2.86, -0.33], ["In", 1.63, 2.89, -0.33], ["In", -1.63, 2.89, -0.33], ["In", 3.32, -0.03, -0.33], ["In", -3.32, -0.03, -0.33], ["In", -1.69, -2.86, -0.33], ["O", 0.0, 0.0, 3.39], ["O", 0.0, 0.0, -3.4], ["Zn", -1.65, 0.95, 2.89], ["Zn", 0.0, -1.9, 2.89], ["Zn", 1.65, 0.95, 2.89]]}, "notes": {"on all the methods": ["These values are for this defect alone, spread at random, with no clusters or precipitates. The higher concentrations may be far more than the crystal can dissolve.", "A charged defect comes with free carriers or with other defects that balance its charge, and their own scattering is left out, as is any heat that carriers conduct. For a shallow dopant, the free carriers can scatter more than the dopant does.", "The charge's pull on the ions is included only within the supercell. In 16 tests in r²SCAN, carrying it on to 11 Å by Coulomb's law typically raised the added resistivity by about 10% (from −4 to +21%), so it's probably a little low here, unless other charges screen that pull. The rates at the lowest frequencies typically rose by half, and at most nearly threefold, while some others fell. In 56 more tests it moved the lowest resonance by over 10% in about a tenth, and at most by a factor of two.", "In r²SCAN the defect has less symmetry in the small supercell than in the large one. So where HSE06 and PBEsol split neighbours or stiffnesses that are alike in r²SCAN, that's probably their small supercell's doing.", "Spin–orbit coupling is left out.", "In r²SCAN, the added resistivity at 1e20 per cm³ changes by 0.17% without the finest mesh of wavevectors, by relaxation times, and by 17% if the second neighbours' own force constants come from the strain alone. So the change in the bonds reaches far, and some of it probably lies beyond the atoms that were moved.", "The real material's atoms are disordered, which scatters phonons strongly. This ordered model conducts much better, so a defect lowers its conductivity by a larger share.", "The pure crystal's own force constants and scattering rates were calculated once beforehand, in 1,491 core-hours, which the runs below leave out.", "VASP prints its BRMIX warning once in a charged cell's first, rough run, since that starts from neutral atoms' density. That one is harmless."]}, "run_times": ["r²SCAN relaxation in VASP, 2 runs (63 atoms): 530 to 1,536 s each on 16 vCPUs (AMD EPYC).", "r²SCAN force constants in VASP, 2 runs (63 atoms): 2,596 to 2,855 s each on 16 vCPUs (AMD EPYC, Intel Xeon).", "the change in the force constants, and the supercell's stability, 4 runs: 2 s each on 4 vCPUs (AMD EPYC, Intel Xeon).", "r²SCAN relaxation in VASP, 2 runs (175 atoms): 947 to 3,842 s each on 32 vCPUs (AMD EPYC, Intel Xeon).", "r²SCAN force constants in VASP, 3 runs (175 atoms): 2,512 to 6,563 s each on 32 vCPUs (AMD EPYC, Intel Xeon).", "the T-matrix, and the Boltzmann equation in phono3py, 3 runs: 196 to 198 s each on 16 vCPUs (Intel Xeon).", "the scattering's phase shifts, for any resonances, 3 runs: 78 to 92 s each on 16 vCPUs (AMD EPYC).", "HSE06 relaxation in VASP, 2 runs (63 atoms): 847 to 1,585 s each on 16 vCPUs (AMD EPYC).", "HSE06 force constants in VASP, 5 runs (63 atoms): 1,780 to 2,792 s each on 16 vCPUs (AMD EPYC, Intel Xeon).", "PBEsol relaxation in VASP (63 atoms): 281 s on 16 vCPUs (AMD EPYC).", "PBEsol force constants in VASP (63 atoms): 2,131 s on 16 vCPUs (AMD EPYC)."]}